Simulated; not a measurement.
{"formula": "Sr2CrMoO6", "space_group": "P2_1/c", "property": "electric field gradients and quadrupole couplings", "method": {"name": "r²SCAN+U (U = 1 eV on Cr and 2.7 eV on Mo)", "program": "dft", "known_error": "In our tests on 74 crystals, none a known magnet or with a U, 83 quadrupole couplings lay typically 10% from the measured ones, but small ones can be far off, and in four salts with nearly degenerate d orbitals Fe's Mössbauer splittings were mostly 1.6 to 3 times too large."}, "notes": ["The gradients are for atoms at rest. Vzz is the tensor's principal value of largest size. A coupling is the size of eQVzz/h, for the isotope's tabulated quadrupole moment Q (Stone, IAEA, INDC(NDS)-0833, 2021). A site's number counts its element's sites in the structure's order.", "The gradients are those of the magnetic state, whose order, uneven filling of the orbitals or slight distortion can give a site a gradient or an asymmetry that the structure's symmetry forbids. Where it makes a site's atoms differ, the largest is given. An NQR line leaves out the hyperfine field of that order, which would split it.", "The remaining notes are on the crystal's structure and ground state.", "The gap in r²SCAN+U may be too narrow, but a U on Mo or W can also open a gap in a crystal that is really a metal.", "r²SCAN+U can choose the wrong magnetic order, or give one to a crystal that really has none."], "caution": "Some of these results are doubtful; see the notes after them.", "values": {"sites": {"Sr": {"Vzz_1e21_V_per_m2": -1.84, "asymmetry": 0.89, "isotope": "87Sr", "quadrupole_coupling_size_MHz": 13.6, "highest_NQR_line_MHz": 2.11}, "Cr": {"Vzz_1e21_V_per_m2": 3.15, "asymmetry": 0.43, "isotope": "53Cr", "quadrupole_coupling_size_MHz": 11.4, "highest_NQR_line_MHz": 5.89}, "Mo": {"Vzz_1e21_V_per_m2": 9.39, "asymmetry": 0.06, "isotope": "95Mo", "quadrupole_coupling_size_MHz": 5.0, "highest_NQR_line_MHz": 1.5}, "O1": {"Vzz_1e21_V_per_m2": 5.15, "asymmetry": 0.48, "Vzz_axis": "along its bonds to Cr and Mo", "isotope": "17O", "quadrupole_coupling_size_MHz": 3.19, "highest_NQR_line_MHz": 0.917}, "O2": {"Vzz_1e21_V_per_m2": 4.88, "asymmetry": 0.63, "Vzz_axis": "along its bonds to Cr and Mo", "isotope": "17O", "quadrupole_coupling_size_MHz": 3.02, "highest_NQR_line_MHz": 0.849}, "O3": {"Vzz_1e21_V_per_m2": 3.22, "asymmetry": 0.03, "Vzz_axis": "along its bonds to Cr and Mo", "isotope": "17O", "quadrupole_coupling_size_MHz": 1.99, "highest_NQR_line_MHz": 0.598}}}, "structure": {"cell": {"a": 5.544, "b": 5.517, "c": 9.651, "beta": 125.2}, "sites": [["Sr", "4e", 0.2497, 0.0035, 0.7492], ["Cr", "2a", 0, 0, 0], ["Mo", "2d", 0.5, 0, 0.5], ["O", "4e", 0.2148, -0.0007, 0.2489], ["O", "4e", 0.2605, 0.7457, 0.0186], ["O", "4e", 0.2779, 0.2494, 0.0161]], "relaxed_in": "r²SCAN+U (U = 1 eV on Cr and 2.7 eV on Mo)", "starting_structure": "a calculated one from the Alexandria database"}, "ground_state": {"method": "r²SCAN+U", "program": "dft", "energy_above_hull_meV_per_atom": 0, "magnetic_order": "ferrimagnetic"}, "notes_on_the_results": {"notes": ["By Löwdin's projections, O1's p orbital along the axis of Vzz holds 1.58 electrons, and the two across it 1.71 each on average; O2's p orbital along the axis of Vzz holds 1.58 electrons, and the two across it 1.71 each on average; O3's p orbital along the axis of Vzz holds 1.60 electrons, and the two across it 1.68 each on average. These counts move charge from anions to cations, so they compare only between sites with like neighbours, and to about 0.03 electron. In our tests an imbalance of under 0.2 electron followed the gradient poorly.", "Where the asymmetry is near 1, Vzz's sign and axis say little.", "The remaining notes are on the crystal's structure and ground state.", "The electrons with a U may settle in several states, and this is the lowest that a search found in this cell."]}, "run_times": {"this_property": ["r²SCAN+U single point with electric field gradients (20 atoms, 150 k-points, spin-polarised): 45 s on 16 vCPUs (AMD EPYC).", "r²SCAN+U single point (20 atoms, 150 k-points, spin-polarised): 64 s on 16 vCPUs (Intel Xeon).", "Together these used 29 vCPU-minutes."]}}